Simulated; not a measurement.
{"formula": "TiV3Sb2(PO4)6", "space_group": "P1", "property": "band gap and magnetic moments under pressure", "method": {"name": "r²SCAN+U (U = 1.4 eV on Ti and 1 eV on V), from cells of slightly less and more volume with the shape and atoms relaxed, at 0 K", "program": "dft", "known_error": "In our tests of r²SCAN on nine mostly stiff crystals without moments, the gap's dE/d ln V was on average 1.0 eV from the measured one and its dE/dP 7 meV per GPa, though a soft crystal's error per GPa can be many times that, and those tests say nothing of a magnet's slopes."}, "notes": ["The slopes leave out spin–orbit coupling, which can change them.", "The remaining notes are on the crystal's structure and ground state.", "In our tests on oxides, the gap in r²SCAN with a U missed measured ones by 0.5 eV on average, and was about as often too wide as too narrow.", "r²SCAN+U can choose the wrong magnetic order, or give one to a crystal that really has none.", "With a U, an order of the d orbitals can distort a crystal far more than it really does."], "caution": "Some of these results are doubtful; see the notes after them.", "structure": {"cell": {"a": 8.605, "b": 8.61, "c": 8.912, "alpha": 61.23, "beta": 61.24, "gamma": 60.05}, "sites": [["Ti", "1a", 0, 0, 0], ["V", "1a", 0.2063, 0.2059, 0.3886], ["V", "1a", 0.5009, 0.5003, 0.5005], ["V", "1a", 0.7045, 0.704, 0.8874], ["Sb", "1a", 0.3435, 0.337, 0.9831], ["Sb", "1a", 0.8431, 0.8416, 0.4819], ["P", "1a", 0.1047, 0.8152, 0.6873], ["P", "1a", 0.3201, 0.6036, 0.1841], ["P", "1a", 0.3984, 0.1063, 0.6815], ["P", "1a", 0.6013, 0.8933, 0.1873], ["P", "1a", 0.8175, 0.3991, 0.6787], ["P", "1a", 0.8971, 0.3203, 0.1814], ["O", "1a", 0.0482, 0.8491, 0.8616], ["O", "1a", 0.0916, 0.3001, 0.1835], ["O", "1a", 0.1323, 0.7648, 0.1796], ["O", "1a", 0.1358, 0.9793, 0.5181], ["O", "1a", 0.2464, 0.0539, 0.8533], ["O", "1a", 0.2664, 0.627, 0.6849], ["O", "1a", 0.3029, 0.4282, 0.1822], ["O", "1a", 0.3531, 0.548, 0.3575], ["O", "1a", 0.3721, 0.1412, 0.5094], ["O", "1a", 0.4255, 0.0879, 0.192], ["O", "1a", 0.4298, 0.2697, 0.6733], ["O", "1a", 0.4822, 0.6406, 0.0109], ["O", "1a", 0.5438, 0.7414, 0.3585], ["O", "1a", 0.5918, 0.9297, 0.684], ["O", "1a", 0.6309, 0.4329, 0.669], ["O", "1a", 0.634, 0.8734, 0.0138], ["O", "1a", 0.7457, 0.3475, 0.3549], ["O", "1a", 0.764, 0.9197, 0.1868], ["O", "1a", 0.7998, 0.5935, 0.6781], ["O", "1a", 0.8451, 0.2496, 0.8535], ["O", "1a", 0.8697, 0.4845, 0.0107], ["O", "1a", 0.9279, 0.7942, 0.6909], ["O", "1a", 0.9319, 0.1353, 0.1673], ["O", "1a", 0.9829, 0.3705, 0.5081]], "relaxed_in": "r²SCAN+U (U = 1.4 eV on Ti and 1 eV on V)", "starting_structure": "a calculated one from the Materials Project"}, "values": {"gap_slope_with_pressure_meV_per_GPa": null, "gap_slope_with_log_volume_eV": null, "least_direct_gap_slope_with_log_volume_eV": null, "log_moment_slope_with_log_volume": 0.05, "hydrostatic_bulk_modulus_GPa": 76.0}, "ground_state": {"method": "r²SCAN+U", "program": "dft", "energy_above_hull_meV_per_atom": 62, "band_gap_eV": 0.48, "band_gap_with_spin_orbit_eV": 0.48, "magnetic_order": "ferromagnetic", "kind_of_order_is_decided_in_this_method": false}, "notes_on_the_results": {"notes": ["With 2% less and more volume (steps of 0.02 in ln V), and the shape and atoms relaxed, in the same magnetic order, the pressure changes by +1.70 and −1.35 GPa, which is a bulk modulus of 76.0 GPa. Each 1% of volume changes a by 0.17%, b by 0.12% and c by 0.52%, and the angles too.", "The r²SCAN+U gap changes by +46 meV when squeezed and by −21 meV when stretched. Those make no single slope. The squeezed side alone gives a dE/d ln V of −2.30 eV and the stretched side −1.05, and neither counts as a result.", "The least direct gap changes by +49 meV when squeezed and by −27 meV when stretched. Those make no single slope. The squeezed side alone gives a dE/d ln V of −2.47 eV and the stretched side −1.34, and neither counts as a result.", "The integral of the spin density's size, which is 0.21 μB per atom, changes by −0.11% when squeezed and by +0.11% when stretched, so d ln m/d ln V is 0.05. The net moment doesn't change.", "The remaining notes are on the crystal's structure and ground state.", "The crystal's relaxation began in space group R3 with 36 atoms in the primitive cell, and didn't keep that symmetry.", "The magnetic order is undecided, since the lowest states are too close to rank with confidence.", "The gap depends on the order: in r²SCAN+U and on the same k-points, another state, with opposed spins and no net moment, has a gap that is 0.05 eV wider."]}, "run_times": {"this_property": ["r²SCAN+U relaxation in a fixed cell, 11 runs (36 atoms, 108 k-points, spin-polarised): from 90 s (1 step) to 21 min (7 steps) on 16 vCPUs, summing to 2.4 h.", "r²SCAN+U single point with band energies, 3 runs (36 atoms, 108 k-points, spin-polarised): from 3.0 min (bands at 48 k-points) to 5.5 min (bands at 49 k-points) on 16 vCPUs, summing to 12 min.", "Together these used 42 vCPU-hours."]}}